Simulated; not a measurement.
{"formula": "BaAl2Si2O8", "space_group": "P-3", "property": "Seebeck coefficient against doping and temperature", "of": {"carriers": "electrons"}, "method": {"name": "Boltzmann equation at a constant relaxation time, on HSE06's bands with spin–orbit coupling, as our own script fitted them to its levels and r²SCAN's", "program": "The DFT code and BoltzTraP2 26.3.1"}, "notes": ["BoltzTraP2 interpolated the bands from 135 k-points that symmetry leaves distinct, and misses further points near the edges by about 1 meV.", "Each mass is that of one parabolic band with as many electrons and the same conductivity or Seebeck coefficient.", "The values without an axis are for grains of all orientations side by side.", "While one sign of carrier conducts, the coefficient depends on how the relaxation time changes with energy, and not on its length. The second set of values has scattering in proportion to the density of states, which in doped crystals missed measurements by more, nearly always falling short, and sometimes had the wrong sign.", "The highest power factor is sought among the dopings of 10¹⁷ to 10²¹ per cm³ that give the coefficient the carriers' own sign, and leave the Fermi level within 0.5 eV of the gap.", "Doping only moves the Fermi level in the static crystal's bands, which is crude at 10²¹ per cm³. Phonon drag and polarons are left out, and whether the crystal can be so doped or so heated isn't calculated.", "The remaining notes are on the crystal's structure and ground state.", "The gap in r²SCAN is typically 20 to 30% too narrow, by our tests."], "caution": "Some of these results are doubtful; see the notes after them.", "values": {"net_doping_per_cm3": [1e+18, 1e+19, 1e+20, 1e+21], "seebeck_coefficient_microvolt_per_K": {"300 K": [-401, -210, -67, null], "600 K": [-491, -295, -122, null], "900 K": [-544, -347, -163, null]}, "seebeck_coefficient_with_scattering_by_density_of_states_microvolt_per_K": {"300 K": [-352, -168, -43, null], "600 K": [-443, -249, -86, null], "900 K": [-494, -298, -120, null]}, "seebeck_coefficient_by_axis_microvolt_per_K": {"a": {"300 K": [-401, -210, -67, null], "600 K": [-490, -295, -121, null], "900 K": [-544, -347, -163, null]}, "c": {"300 K": [-402, -211, -67, null], "600 K": [-491, -296, -122, null], "900 K": [-544, -348, -164, null]}}, "conductivity_over_relaxation_time_1e18_per_ohm_m_s": {"300 K": [0.057, 0.57, 5.5, null], "600 K": [0.056, 0.56, 5.4, null], "900 K": [0.054, 0.54, 5.3, null]}, "conductivity_over_relaxation_time_by_axis_1e18_per_ohm_m_s": {"a": {"300 K": [0.058, 0.58, 5.6, null], "600 K": [0.057, 0.56, 5.5, null], "900 K": [0.055, 0.55, 5.3, null]}, "c": {"300 K": [0.055, 0.55, 5.3, null], "600 K": [0.054, 0.54, 5.3, null], "900 K": [0.053, 0.53, 5.2, null]}}, "fermi_level_above_the_conduction_band_bottom_eV": {"300 K": [-0.05, 0.01, 0.15, null], "600 K": [-0.17, -0.04, 0.14, null], "900 K": [-0.3, -0.11, 0.12, null]}, "conductivity_mass_in_electron_masses": {"300 K": [0.49, 0.5, 0.51, null], "600 K": [0.51, 0.51, 0.52, null], "900 K": [0.52, 0.52, 0.53, null]}, "seebeck_mass_in_electron_masses": {"300 K": [0.49, 0.49, 0.49, null], "600 K": [0.49, 0.49, 0.49, null], "900 K": [0.49, 0.49, 0.5, null]}, "highest_power_factor_over_relaxation_time_1e10_W_per_m_K2_s": {"300 K": 2.9, "600 K": 8.0, "900 K": 14}, "doping_at_that_power_factor_per_cm3": {"300 K": 3e+19, "600 K": 8e+19, "900 K": 1e+20}, "seebeck_coefficient_at_that_power_factor_microvolt_per_K": {"300 K": -130, "600 K": -134, "900 K": -137}, "gap_of_these_bands_eV": 6.71}, "structure": {"cell": {"a": 5.297, "c": 7.826}, "sites": [["Ba", "1a", 0, 0, 0], ["Al", "2d", "1/3", "2/3", 0.2953], ["Si", "2d", "1/3", "2/3", 0.7157], ["O", "2d", "1/3", "2/3", 0.5129], ["O", "6g", 0.0112, 0.4381, 0.7923]], "relaxed_in": "r²SCAN", "starting_structure": "a calculated one from the Materials Project"}, "ground_state": {"method": "r²SCAN", "program": "dft", "energy_above_hull_meV_per_atom": 0, "magnetic_order": "none"}, "notes_on_the_results": {"notes": ["The bands are r²SCAN's, corrected by a fit to HSE06's own levels at 56 k-points. Near the edges the fit misses a point that is left out of it by about 1 meV, on average.", "The bands have a gap of 6.71 eV, against a gap of 5.58 eV in r²SCAN with spin–orbit coupling.", "Within 0.3 eV of their bottom, the conduction bands have minima at Γ (one valley).", "A null Seebeck coefficient at one doping is where the Fermi level would lie over 0.5 eV beyond the gap, which wasn't calculated."], "on_the_method": {"known_error": "In our only tests with gaps over 1 eV in r²SCAN, on three oxides and TiCoSb, whose gaps reach 2.2 eV, it fell short of all 14 measured coefficients, typically by a third."}}, "run_times": {"this_property": ["r²SCAN+SOC single point with band energies, 5 runs (13 atoms, 48 k-points): from 7 s (bands at 10 k-points) to 45 s (bands at 95 k-points) on 16 vCPUs, summing to 82 s.", "Gaussian-process model of a hybrid's correction to the bands, 3 runs: 1 to 2 s each on 4 vCPUs (AMD EPYC), summing to 5 s.", "HSE06+SOC single point with band energies, 2 runs (13 atoms, 24 k-points, light settings): 92 s (bands at 20 k-points) and 3.3 min (bands at 28 k-points) on 16 vCPUs (AMD EPYC).", "BoltzTraP2, band interpolation and Boltzmann transport (13 atoms, 9 bands, 135 irreducible k-points): 5 s on 4 vCPUs (AMD EPYC).", "BoltzTraP2, band interpolation and search for valleys (13 atoms, 9 bands, 135 irreducible k-points): 3 s on 4 vCPUs (AMD EPYC).", "Together these used 1.7 vCPU-hours."]}}